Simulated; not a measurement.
{"formula": "CeLuCu2O2S2", "space_group": "P4mm", "property": "refractive index and optical absorption", "method": {"name": "r²SCAN by independent particles, moved to HSE06's gap, without excitons, local fields, phonons or spin–orbit coupling", "program": "dft", "known_error": "We have no test on magnets, and in our tests on 54 other crystals with direct gaps over 1.2 eV, it missed the refractive index measured below the gap by 3% on average."}, "notes": ["Spin–orbit coupling, which is left out, splits a partly filled f shell, and may change the gap and this spectrum markedly.", "r²SCAN puts lutetium's filled 4f level too high, so it may form the valence top here or mix into it, where a real crystal's doesn't.", "The onsets share the error of HSE06's gap. We have no test on such magnets, and in our tests on 44 magnetic insulators of 3d metals HSE06 missed the measured gap by 0.7 eV on average.", "The remaining notes are on the crystal's structure and ground state.", "r²SCAN leaves the 4f electron of trivalent Ce at the Fermi level, which can make an insulator a metal. A partly filled 4f shell has several states in r²SCAN, and a calculation can end in one that is up to 0.1 eV per atom above the lowest. r²SCAN binds monovalent Cu in oxides too weakly against divalent Cu and the metal, by about 0.1 eV for each Cu atom in our test against measurement. So it makes Cu₂O unstable against CuO and Cu, though the real one is stable.", "Beside the open 4f shell of trivalent Ce, Eu or Yb, the gap in r²SCAN usually opens at the 4f levels, and was 4 to 8 times too narrow in our tests on five oxides.", "r²SCAN can choose the wrong magnetic order, or give one to a crystal that really has none."], "caution": "Some of these results are doubtful; see the notes after them.", "values": {"refractive_index_at_long_wavelengths": 2.48, "electronic_permittivity": 6.14, "refractive_index_at_589_nm": 2.62, "refractive_index_at_589_nm_by_polarisation": {"across c": 2.67, "along c": 2.52}, "birefringence_at_long_wavelengths": 0.11, "birefringence_at_589_nm": 0.144, "abbe_number": null, "onset_of_direct_absorption_at_1_per_μm_eV": 2.34, "onset_above_band_gap_eV": 0.01, "onset_of_direct_absorption_at_10_per_μm_eV": 3.2, "direct_absorption_at_589_nm_per_μm": 0, "efficiency_of_an_ideal_solar_cell_0.5_μm_thick_by_direct_absorption_percent": 10.7}, "structure": {"cell": {"a": 3.836, "c": 8.392}, "sites": [["Ce", "1a", 0, 0, 0], ["Lu", "1b", 0.5, 0.5, 0.2831], ["Cu", "2c", 0.5, 0, 0.6392], ["O", "2c", 0.5, 0, 0.1579], ["S", "1a", 0, 0, 0.4729], ["S", "1b", 0.5, 0.5, 0.8133]], "relaxed_in": "r²SCAN", "starting_structure": "a calculated one from the Open Quantum Materials Database"}, "ground_state": {"method": "r²SCAN", "program": "dft", "energy_above_hull_meV_per_atom": 75, "magnetic_order": "antiferromagnetic", "kind_of_order_is_decided_in_this_method": false}, "notes_on_the_results": {"notes": ["Every transition is moved up by 1.63 eV, which makes the least direct gap 2.33 eV, as in HSE06. That is also its band gap.", "The transition across r²SCAN's least direct gap is forbidden or nearly so: its Kane energy 2|p|²/m is under 0.01 eV. The first transition at that point whose mean Kane energy is 1 eV or more lies 2.62 eV higher.", "The polarisations' onsets lie close together: their spread, from where one reaches 1 per μm to where all do, is 0.08 eV.", "Up to 9 eV, the mean ε₂, smoothed by 0.1 eV, has 5 peaks, of which the lowest in energy and the most prominent are 0.48 at 2.5 eV, 6.1 at 6.3 eV, 7.2 at 7.6 eV and 8.5 at 8.6 eV.", "The mean index rises by 0.0004 from 656 to 486 nm, for an Abbe number of 3828.1, which doesn't count, since the crystal absorbs at or near those wavelengths.", "Sunlight (AM1.5G) offers 8.5 mA/cm² above the band gap of 2.33 eV, of which a film 500 nm thick on a mirror, with no reflection at its front, absorbs 5.8. With only the radiative loss of a perfect absorber with that gap, a film's efficiency would be 10.7%. That is as uncertain as the absorption near the edge.", "The shift exceeds the gap that it corrects, so the strength of the absorption near the edge is uncertain. Where that absorption is strong, the index is uncertain too, even at long wavelengths. In a magnet one shift for all transitions is crude, and those within an ion's own shell, which colour many such crystals, are missing. r²SCAN misplaces the f levels of Ce, so the transitions from or to them are unreliable.", "The remaining notes are on the crystal's structure and ground state.", "The magnetic order is undecided, since the states that were compared may fill their orbitals differently."]}, "run_times": {"this_property": ["HSE06 single point with band energies, with its SCF unconverged, 2 runs (16 atoms, 32 k-points, bands at 2 k-points, spin-polarised): 1.9 to 2.5 min each on 16 vCPUs (Intel Xeon).", "PBEsol+U single point, 2 runs (16 atoms, 9 k-points, spin-polarised): 13 to 17 s each on 4 vCPUs (Intel Xeon).", "PBEsol+U search for the lowest filling of the orbitals (16 atoms, 9 k-points, spin-polarised, light settings): 89 s on 4 vCPUs (Intel Xeon).", "HSE06 single point with band energies (16 atoms, 32 k-points, bands at 2 k-points, spin-polarised): 8.0 min on 16 vCPUs (Intel Xeon).", "r²SCAN single point with independent-particle optics, 2 runs (16 atoms, 147 k-points, spin-polarised): 2.0 min (1 k-point for the optics, 56 empty bands) and 42 min (86 empty bands, k·p interpolation between the k-points) on 4 vCPUs (Intel Xeon).", "Together these used 6.3 vCPU-hours."]}}